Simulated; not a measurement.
{"formula": "Na2MgB4N4H20", "space_group": "I4_1/a", "property": "surface energy and band edges", "of": {"face": "(0 0 1)", "terminations": ["2 H, with half a plane of H at 0.37 Å, 2 H at 0.70 Å, 2 B at 0.87 Å, 2 Na at 1.13 Å, 2 N at 1.47 Å, 2 H at 1.74 Å, half a plane of H at 1.95 Å and Mg at 2.67 Å beneath it as cut", "2 H, with half a plane of H at 0.37 Å, 2 H at 0.70 Å, 2 B at 0.87 Å, 2 N at 1.47 Å, 2 H at 1.74 Å, half a plane of H at 1.95 Å and Mg at 2.67 Å beneath it as cut"]}, "method": {"name": "r²SCAN on a slab", "program": "dft"}, "notes": ["The cut isn't flat, but goes round some atoms.", "The slab's two sides differ, so its energy and stress are their means, and any pair of numbers is in the order of the terminations.", "The slab is bare and stoichiometric. A learned potential (PET-OMat) chose its cut.", "The remaining notes are on the crystal's structure and ground state.", "The gap in r²SCAN is typically 20 to 30% too narrow, by our tests."], "caution": "Some of these results are doubtful; see the notes after them.", "values": {"mean_surface_energy_J_per_m2": null, "ionisation_energy_eV": null, "electron_affinity_eV": null}, "structure": {"origin_choice": 2, "cell": {"a": 9.368, "c": 12.299}, "sites": [["Na", "8c", 0, 0, 0], ["Mg", "4b", 0, 0.25, 0.625], ["B", "16f", 0.0444, 0.0049, 0.2288], ["N", "16f", 0.1302, 0.3769, 0.7221], ["H", "16f", -0.0115, 0.4081, 0.2992], ["H", "16f", 0.0675, 0.0831, 0.4646], ["H", "16f", 0.0653, 0.0417, 0.8122], ["H", "16f", 0.1126, 0.0684, 0.158], ["H", "16f", 0.1612, 0.0302, 0.5667]], "relaxed_in": "r²SCAN", "starting_structure": "a measured one from the Crystallography Open Database", "slab": {"atoms": 186, "thickness_A": 18.4, "surface_cell": {"a": 9.37, "b": 9.37, "gamma": 90.0}}}, "ground_state": {"method": "r²SCAN", "program": "dft", "energy_above_hull_meV_per_atom": 37, "magnetic_order": "none"}, "notes_on_the_results": {"notes": ["As cut, the slab has an electric field inside, from a polar cut or from charge that passes between its sides, and it wasn't relaxed. Another termination of this face needn't have one. Such a field tilts a slab's levels, and makes its energy depend on its thickness. So its figures are unreliable, and none is given as a value.", "The cut breaks 16.0 Na–H (2.30 to 2.42 Å) bonds per nm², besides 2.3 Na–H (2.75 Å) contacts, for the two new faces together."], "on_the_method": {"known_error": "None applies, since it gives no value."}}, "run_times": {"this_property": ["The learned potential PET-OMat, first guess at the structure, which DFT may not use (62 atoms): 14 s on 4 vCPUs (AMD EPYC).", "The learned potential PET-OMat, screening and relaxations of candidate slabs, 9 runs: from 10 s (at most 128 atoms) to 22 min (at most 128 atoms, 1 face) on 16 vCPUs (AMD EPYC), summing to 92 min.", "r²SCAN single point, 23 runs: from 9 s (62 atoms, 36 k-points) to 17 min (310 atoms, 24 k-points, cell with vacuum) on 16 vCPUs (AMD EPYC), summing to 74 min.", "r²SCAN relaxation in a fixed cell, 3 runs (4 k-points, cell with vacuum): from 66 s (186 atoms, 8 steps) to 2.2 min (310 atoms, 10 steps) on 16 vCPUs (AMD EPYC), summing to 5.4 min.", "r²SCAN single point with band energies (310 atoms, 6 k-points, bands at 12 k-points, cell with vacuum): 2.9 min on 16 vCPUs (AMD EPYC).", "r²SCAN single point with band energies, 2 runs (62 atoms, bands at 1 k-point): 8 s (2×2×2 k-mesh) and 9 s (16 k-points) on 4 vCPUs (AMD EPYC).", "HSE06 single point with band energies (62 atoms, 2×2×2 k-mesh, bands at 1 k-point): 14 s on 16 vCPUs (AMD EPYC).", "Together these used 47 vCPU-hours.", "These runs were for 7 cuts of its faces together."]}}